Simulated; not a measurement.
{"formula": "HfZrCSe", "space_group": "P6_3mc", "property": "optical response and colour of a metal", "method": {"name": "r²SCAN", "program": "dft", "known_error": "In our tests on 21 metals, its reflectance near 633 nm missed the measured one by 4 percentage points in the median, but by 19 to 28 in copper, TiN and AuAl₂, and in an earlier test by 38 in VN."}, "notes": ["The spectrum is that of independent particles, without local fields or spin–orbit coupling. The free electrons' damping isn't calculated, but taken as 0.1 eV. The transitions between bands are smeared by 0.1 eV, and their lifetimes, which would smooth peaks and dips, are left out.", "A reflectance is a flat surface's at normal incidence, and the colour is that of its mirror reflection in daylight. They and ε are means over polarisations. The film is free-standing and has that mean ε, and the sunlight is AM1.5G. The sphere is far smaller than the wavelength, and a value for a range is a mean over photon energy.", "The lowest plasmon is taken as the first energy at which ε₁ rises through zero with an ε₂ under 2, or under 5 if that zero is sharp. The strongest peak of energy loss can lie far higher. Over 8 eV ε₁ often grazes zero, so the plasmon can be many eV wide, and another zero could have counted. Its energy hasn't been tested against measurement."], "structure": {"cell": {"a": 3.459, "c": 12.493}, "sites": [["Hf", "2b", "1/3", "2/3", 0], ["Zr", "2b", "1/3", "2/3", 0.3099], ["C", "2a", 0, 0, 0.4089], ["Se", "2b", "1/3", "2/3", 0.653]], "relaxed_in": "r²SCAN", "starting_structure": "a calculated one from the Open Quantum Materials Database"}, "values": {"unscreened_plasma_energy_of_free_electrons_eV": 3.08, "least_unscreened_plasma_energy_over_polarisations_eV": 2.38, "polarisation_of_plasmon_and_onset": "across c", "lowest_plasmon_eV": 20.35, "interband_onset_eV": null, "reflectance_percent": {"450 nm": 35, "550 nm": 44, "633 nm": 51, "650 nm": 53}, "permittivity_at_633_nm": {"ε1": -1.9, "ε2": 12}, "interband_ε2": {"0.5 eV": 40, "0.75 eV": 32, "1 eV": 32, "1.25 eV": 28, "1.5 eV": 23, "2 eV": 11, "3 eV": 7.7, "5 eV": 10}, "plasmonic_quality_−ε1/ε2_at_633_nm": 0.16, "colour_CIELAB": {"L*": 72, "a*": 4, "b*": 11, "C*": 11}, "sunlight_absorbed_by_an_opaque_piece_percent": 49, "daylight_through_a_10_nm_film_percent": 43, "width_of_hyperbolic_range_eV": 0.0, "absorption_of_a_small_sphere_in_water_um2_per_um3": {"400 to 700 nm": 21, "700 to 1350 nm": 5.5}, "mean_interband_ε2_from_800_to_2500_nm": 30}, "ground_state": {"method": "r²SCAN", "program": "dft", "energy_above_hull_meV_per_atom": 0, "magnetic_order": "none"}, "notes_on_the_results": {"notes": ["The free electrons' plasma energy is 3.08 eV (3.4 across c and 2.4 along c). The plasmon is given for light polarised across c, where the crystal conducts best. That polarisation's ε₁ first rises through zero at 0.78 eV, but with an ε₂ of 38 that is too damped to count as a plasmon. The lowest zero that is sharp, or has little loss, is the plasmon at 20.35 eV.", "Up to 8 eV, the mean ε₂ of the transitions between bands has a local peak of 11 at 5.4 eV. For light polarised across c, the ε₂ of the transitions between bands is already over 1 at 0.3 eV, the lowest energy that is looked at, so no onset is given. A clear window, in which it stays under 1 just above the plasmon, is looked for only where the plasmon lies under 5 eV.", "At 633 nm, by axis, ε is −5.9 + 12i across c and 6.1 + 12i along c. Depending on the polarisation, it reflects 57% across c and 39% along c, a contrast of 18 points.", "Between 0.5 and 5 eV, a small sphere of it in water absorbs with its most prominent peak at 2.78 eV, where its cross-section for each volume is 25 μm² per μm³ and ε is 0.59 + 6.5i for the polarisation that absorbs most. By 5 eV that cross-section has risen further, to 31. The sphere's plasmon needs ε₁ near −3.5 and a small ε₂.", "From 1.10 eV to 2.65 eV, ε₁ is negative for one polarisation and positive for another, and that is the widest of several such stretches. But to count as hyperbolic it has to be larger in size than ε₂ in both, and no such range is 0.05 eV wide. Within that stretch it comes nearest at 1.94 eV, where ε is −6.2 + 12i across c and 6.2 + 12i along c."]}, "run_times": {"this_property": ["r²SCAN single point with independent-particle optics (8 atoms, 676 k-points, 119 bands, k·p interpolation between the k-points): 95 s on 4 vCPUs (AMD EPYC)."]}}